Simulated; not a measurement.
{"formula": "Ag8ZnGa2", "space_group": "C2/m", "property": "relaxed structure and formation energy", "method": {"name": "r²SCAN", "program": "dft", "known_error": "On alloys and other crystals with few anions or none in our tests, it missed measured formation enthalpies by 0.05 eV per atom and volumes by 1.5% on average. Its competing phases and elements may have used any of our builds. Put on one zero, their energies agreed within 0.13 meV per atom in nine of ten, but about one magnetic run in fifty ended in another state."}, "notes": ["A learned potential took the relaxation's first steps, and DFT finished it. No distortion of lower symmetry was looked for, except any that an order of spins or orbitals brings, so the crystal may be unstable against one.", "The hull is built from a list of measured and predicted phases of these elements, in the same method. Most of those were relaxed by a learned potential and then loosely by DFT, which in a few left the potential's cell as it was.", "In our tests the cohesive energies of 22 transition metals missed by 0.4 eV per atom on average, and a compound carries its elements' errors in proportion.", "The states at the Fermi level are averaged over about 0.1 eV.", "A label such as Ag1 counts that element's sites, in the structure's order.", "The formation energy is relative to fcc Ag, hcp Zn and α-Ga.", "Our list of phases has no other structure of this formula, so none was compared."], "structure": {"cell": {"a": 14.472, "b": 4.149, "c": 6.375, "beta": 105.98}, "sites": [["Ag", "4i", 0.093, 0, 0.4523], ["Ag", "4i", 0.1796, 0, 0.9211], ["Ag", "4i", 0.3605, 0, 0.8051], ["Ag", "4i", 0.4537, 0, 0.2658], ["Zn", "2a", 0, 0, 0], ["Ga", "4i", 0.2771, 0, 0.3571]], "relaxed_in": "r²SCAN", "before_relaxation": {"source": "a calculated one from the Alexandria database", "space_group": "C2/m", "cell": {"a": 14.811, "b": 4.135, "c": 6.485, "beta": 106.34}, "sites": [["Ag", "4i", 0.093, 0, 0.4543], ["Ag", "4i", 0.1801, 0, 0.9192], ["Ag", "4i", 0.3595, 0, 0.8045], ["Ag", "4i", 0.455, 0, 0.265], ["Zn", "2a", 0, 0, 0], ["Ga", "4i", 0.2772, 0, 0.3573]]}}, "values": {"formation_energy_eV_per_atom": 0.002, "energy_above_hull_meV_per_atom": 28, "cohesive_energy_eV_per_atom": 2.73, "band_gap_eV": 0.0, "states_at_fermi_level_per_eV_per_atom": 0.24, "unenhanced_sommerfeld_coefficient_mJ_per_K2_per_mol_of_atoms": 0.57, "density_g_per_cm3": 9.64, "volume_Å3_per_atom": 16.73, "magnetic_order": "none", "dimensions_of_bonding": 3, "is_polar": false, "nearest_neighbours_Å": {"Ag–Ga": 2.75, "Ag–Zn": 2.78}, "neighbours": {"Ag1": "1 Zn at 2.83 Å, 3 Ga (2 at 2.84 and 1 at 2.89 Å) and 8 Ag at 2.84 to 2.94 Å [cuboctahedron]", "Ag2": "3 Ga (1 at 2.75 and 2 at 2.91 Å), 1 Zn at 2.78 Å and 8 Ag at 2.86 to 2.91 Å [cuboctahedron]", "Ag3": "3 Ga (1 at 2.78 and 2 at 2.86 Å), 7 Ag at 2.84 to 2.91 Å and 2 Zn at 2.92 Å [cuboctahedron]", "Ag4": "1 Ga at 2.77 Å, 9 Ag at 2.85 to 2.94 Å and 2 Zn at 2.87 Å [cuboctahedron]", "Zn": "12 Ag at 2.78 to 2.92 Å [cuboctahedron]", "Ga": "10 Ag at 2.75 to 2.91 Å and 2 Ga at 3.00 Å [cuboctahedron]"}, "lowest_mixture_of_other_formulas": [{"formula": "Ag4ZnGa", "space_group": "Pnma", "share_of_atoms": 0.545, "formation_energy_eV_per_atom": -0.036, "structure_is_from": "Alexandria"}, {"formula": "Ag7Ga2", "space_group": "P-62m", "share_of_atoms": 0.409, "formation_energy_eV_per_atom": -0.014, "structure_is_by_analogy": true}, {"formula": "Ag", "share_of_atoms": 0.045}], "energy_above_that_mixture_meV_per_atom": 28}, "notes_on_the_results": {"notes": ["The relaxed crystal is itself among the listed phases, one from Alexandria.", "No lower state came from starting with parallel or opposed spins."]}, "run_times": {"relaxation_and_ground_state": ["The learned potential PET-MAD, first guess at the structure, which DFT may not use (11 atoms): 12 s on 4 vCPUs (AMD EPYC).", "r²SCAN single point, 13 runs: from 9 s (11 atoms, 72 k-points, spin-polarised) to 63 s (11 atoms, 200 k-points, spin-polarised, light settings) on 4 vCPUs, summing to 7.4 min.", "r²SCAN relaxation, 2 runs (11 atoms): 30 s (225 k-points, 6 steps) and 74 s (512 k-points, 5 steps) on 4 vCPUs (Intel Xeon 6975P-C).", "r²SCAN single point with band energies (11 atoms, 240 k-points, bands at 348 k-points): 70 s on 4 vCPUs (Intel Xeon Platinum 8259CL).", "Together these used 42 vCPU-minutes."]}}